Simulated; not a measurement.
{"formula": "HfNbPd", "space_group": "P4/nmm", "property": "orbital make-up of the electronic states", "method": {"name": "r²SCAN, with Löwdin's projections of the states", "program": "our DFT code", "known_error": "In our tests on 61 crystals, our DFT code and VASP agreed within 0.05 eV on a centre and 1 point on a share nine times in ten, but another choice of orbitals often changes a share by 10 to 60% of itself, and typically moves a centre by 0.1 eV, or by 0.3 for an early metal's d and 0.7 for a metal's p."}, "notes": ["Our DFT code projects the states on free atoms' orbitals, made orthogonal by Löwdin's method, and our own script averages over energy, so counts and shares are approximate.", "A shell's centre is the mean energy of the middle 80% of its filled states, over all its element's atoms, and its marks are the means around their 10% and 90% points. Its count includes its share of the bonds, so a formally empty shell has one too.", "Energies are from the Fermi level, and states are counted down to −12 eV, or −17 for Hf 5d and Nb 4d. A shell may have gaps between its marks, so its centre is a mean and needn't be a level. Weight in a distant band can pull a mark far out, and the centre too.", "Densities of states are of both spins, and are converged to about 5%, except beside narrow peaks and in dips. Those at the Fermi level are averaged over about 0.1 eV, so beside a steep edge they take in its tail.", "The rest of the states lies in shells that aren't named, such as most elements' outer s, or in no orbital, as between the atoms. Most metals' empty p shells aren't projected on, so their neighbours' counts and shares take in part of that weight.", "These states are calculated without spin–orbit coupling, which would split Hf 5d."], "values": {"filled_shells": {"Hf 5d": {"electrons_per_atom": 2.9, "centre_eV": -2.18, "lower_mark_eV": -4.5, "upper_mark_eV": -0.3}, "Nb 4d": {"electrons_per_atom": 4.3, "centre_eV": -1.67, "lower_mark_eV": -3.4, "upper_mark_eV": -0.4}, "Pd 4d": {"electrons_per_atom": 9.2, "centre_eV": -3.46, "lower_mark_eV": -4.7, "upper_mark_eV": -1.9}}, "states_at_the_fermi_level_per_eV_per_atom": 0.72, "mean_states_per_eV_per_atom_in_ranges_from_the_fermi_level": {"−1.5 to 0 eV": 0.96, "−0.3 to 0 eV": 0.73, "0 to 0.3 eV": 0.7, "0 to 1.5 eV": 0.6}, "shares_at_the_fermi_level_percent": {"Nb 4d": 39, "Hf 5d": 37, "Pd 4d": 7, "the rest": 17}, "states_at_the_fermi_level_per_eV_per_atom_of_its_element": {"Hf 5d": 0.8, "Nb 4d": 0.84, "Pd 4d": 0.15}}, "structure": {"origin_choice": 2, "cell": {"a": 3.415, "c": 9.313}, "sites": [["Hf", "2c", 0.25, 0.25, 0.2291], ["Nb", "2c", 0.25, 0.25, 0.5722], ["Pd", "2c", 0.25, 0.25, 0.9132]], "relaxed_in": "r²SCAN", "starting_structure": "a calculated one from the Alexandria database"}, "ground_state": {"method": "r²SCAN", "program": "our DFT code", "energy_above_hull_meV_per_atom": 15, "magnetic_order": "none"}, "notes_on_the_results": {"notes": ["Within 1.5 eV of the Fermi level the density of states, per eV and atom and averaged over about 0.1 eV, is highest (1.32) at −0.95 eV. Within 1.5 eV of the Fermi level it is lowest (0.43) at +1.20 eV."]}, "run_times": {"this_property": ["Our DFT code, r²SCAN single point with density of states (6 atoms, 400 k-points, 2,527-point k-mesh for the density of states): 41 s on 4 vCPUs (AMD EPYC)."]}}